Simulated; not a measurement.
{"film": "amorphous InGaZnO₄ of low density (5.24 g/cm³)", "defect": "one added H", "method": "Plane-wave PAW DFT in VASP 6.6.1, with the potentials In_d, Ga_d_GW, Zn, O and H, at 450 eV, in a periodic amorphous cell of about 72 metal atoms, made self-consistent at the one k-point (¼, ¼, ¼). Each run begins with a rough one in PBEsol, which in a charged cell gives a BRMIX warning, as it starts from neutral atoms. Every run is a single point at a structure that r²SCAN relaxed in our DFT code, in a cell that a learned potential had quenched. A defect's structure is a minimum from a search about one site. It needn't be the lowest there, nor its charge the stable one. The cell has one defect for about 100 O, and a uniform background cancels any charge. Its O are matched to the perfect film's by the least movement, which also names any vacant site, and a distance from the defect is from the nearest of that site and its H. r²SCAN and LAK are meta-GGAs, and HSE06 is a screened hybrid. A quadrupole coupling, as NMR sees it, is C_Q = eQV_zz/h, where V_zz is the largest principal value in size of the electric field gradient at the nucleus, with the atoms at rest and no spin. η is that tensor's asymmetry, from 0 to 1, and near 1 the sign of C_Q means little. Q is 2.85783 for ²H, −25.58 for ¹⁷O, 772 for ¹¹⁵In, 107 for ⁷¹Ga and 122 for ⁶⁷Zn, in mb (Pyykkö, Mol. Phys. 116, 1328, 2018), the last good to 8%. The cores are frozen, so their polarisation is left out. The atoms described are any H, any hydroxyl's O, the nearest metal to any H on metal and, where electrons are trapped, the nearby metal or pair of metals whose spheres gain most s electrons in r²SCAN. Beside an H, those must also match the metals that hold the electrons in our DFT code. If that leaves no O or no metal, the most changed one is added, which is that within 4 Å whose 1s level the defect moves most, up or down. In, Ga and Zn count as bonded to O within 2.65, 2.35 and 2.5 Å, and to H within 2.45, 2.2 and 2.25, and H to O within 1.3.", "film's_making": "The film is modelled by 8 cubic, periodic and stoichiometric cells of 168 atoms, with no surface and no hydrogen of their own. A learned potential cooled each from a melt, at 10 K/ps from 1,900 to 700 K, in a swollen box that it then released, which left it less dense, with wider voids. r²SCAN relaxed the cells to zero pressure, though a cube keeps a shear stress of about 1 GPa, and aged them: it put a vacancy (neutral, and +2) or a proton at each O, or a hydride beside each metal atom, relaxed, undid that and relaxed again, and kept any form that was over 0.04 eV lower with no O–O or metal–metal bond. A wider search can still find lower ones. A sputtered or ALD film isn't made so, and its structure may differ.", "known_errors": "Against PySCF's r²SCAN with all electrons in 11 small molecules, the gradients at In, Ga and Zn were on average 10 to 12% too small with the usual potentials, and 2 to 4% with semicore ones, which free the next s and p shells. With either they were about 4% too small at O, and 3% too large at H. In four cells of amorphous InGaZnO₄, semicore potentials raised In's by 10%, Ga's by 9% and Zn's by 4%. No value here is corrected for that. In five defects' cells with the usual potentials, a cutoff of 600 eV or four k-points moved an element's in r²SCAN by under 1% on average. No larger cell was tried, and no second code has repeated a film.", "lab_check": "Against seven measured couplings of Zn, Ga and O in crystalline oxides and hydroxides, r²SCAN's median miss was 20%, which misses our bar of 15%, LAK's 20% and HSE06's 18%. r²SCAN's were 20 to 26% too small at three Ga, 43% at the one Zn, and up to 17% too large at three O. With semicore potentials, which we tried afterwards, its median miss was 18%. We found none at In or H, or in a film.", "series": "Quadrupole couplings: added H atoms in amorphous InGaZnO₄ of low density (5.24 g/cm³)", "cell": {"name": "cell 2, site 87", "atoms_with_no_defect": "In24 Ga24 Zn24 O96", "side_Å": 13.11, "film's_density_g/cm³": 5.24}, "charge": "−1", "hydrogen_is": "a hydroxyl", "atoms_within_4_Å_of_the_defect_or_described_below,_by_their_numbers_in_this_cell,_xyz_in_Å": "H 168: 0.00 0.00 0.00; O 87: -0.40 0.42 -0.78; O 102: 0.22 0.43 2.32; In 0: -1.31 2.23 0.06; Zn 63: -1.84 -0.53 -1.76; O 137: 1.23 -2.13 -1.19; O 165: 1.52 2.39 -0.12; O 105: -0.91 -2.26 1.53; Ga 24: 1.22 1.97 -1.93; Ga 39: 0.59 -2.92 0.44; Ga 28: -0.79 -1.01 2.84; O 93: 2.73 0.74 -1.55; Ga 37: 2.60 -1.07 -1.61; O 129: 1.95 -2.15 1.57; In 1: -3.32 0.35 0.84; O 141: 0.26 1.07 -3.33; O 103: -3.15 -1.43 -0.60; Ga 34: 1.95 0.78 2.85; O 109: 3.23 0.32 1.58; Ga 33: 3.28 1.65 0.16; O 123: -0.54 3.20 -1.74; Zn 51: -2.25 -2.93 0.28; O 128: -0.70 3.19 1.81; O 89: -1.23 -1.63 -3.24; O 134: -0.71 -3.74 -0.73; Zn 64: -0.96 1.73 3.35; O 133: -2.28 0.22 3.15; O 81: -2.88 1.05 -2.46", "about_this_form": ["Its H is bonded as at charge +1, and metals nearby trap the two further electrons. Except in Ga-rich films with no In, such forms nearly always lie over their site's form at +1 in HSE06, even with the Fermi level at the conduction edge."], "nuclei": [{"nucleus": "²H of atom 168", "is": "a hydroxyl's H", "neighbours_(and_how_many_O_each_metal_has)": "nearest O at 0.968 and 2.37 Å; its O has Zn at 1.99 Å (4 O), In at 2.19 Å (4 O)", "C_Q_MHz": {"r²SCAN": 0.295, "LAK": 0.296, "HSE06": 0.296}, "η": {"r²SCAN": 0.02, "LAK": 0.02, "HSE06": 0.02}}, {"nucleus": "¹⁷O of atom 87", "is": "a hydroxyl's O", "neighbours_(and_how_many_O_each_metal_has)": "Zn at 1.99 Å (4 O), In at 2.19 Å (4 O); H at 0.968 Å", "from_the_defect_Å": 0.97, "in_the_perfect_film": "Zn at 2.00 Å (5 O), In at 2.04 Å (5 O), In at 2.05 Å (5 O)", "moved_from_there_Å": 1.61, "in_the_perfect_film_in_r²SCAN": {"C_Q_MHz": 4.6, "η": 0.61}, "C_Q_MHz": {"r²SCAN": -6.49, "LAK": -6.82, "HSE06": -6.54}, "η": {"r²SCAN": 0.62, "LAK": 0.57, "HSE06": 0.64}}, {"nucleus": "¹¹⁵In of atom 1", "is": "a metal with a share of the trapped electrons", "neighbours": "O at 2.15, 2.29, 2.31 and 2.54 Å; nearest metal In at 2.86 Å", "from_the_defect_Å": 3.44, "in_the_perfect_film": "O at 2.05, 2.13, 2.16, 2.19 and 2.30 Å; nearest metal Zn at 2.99 Å", "moved_from_there_Å": 0.49, "s_electrons_gained_in_r²SCAN": 0.23, "in_the_perfect_film_in_r²SCAN": {"C_Q_MHz": 254, "η": 0.73}, "C_Q_MHz": {"r²SCAN": -378, "LAK": -391, "HSE06": -398}, "η": {"r²SCAN": 0.78, "LAK": 0.74, "HSE06": 0.76}}, {"nucleus": "¹¹⁵In of atom 0", "is": "a metal with a share of the trapped electrons", "neighbours": "O at 2.09, 2.18, 2.19 and 2.19 Å; nearest metal In at 2.86 Å", "from_the_defect_Å": 2.59, "in_the_perfect_film": "O at 2.04, 2.08, 2.13, 2.19 and 2.28 Å; nearest metal Ga at 3.04 Å", "moved_from_there_Å": 0.45, "s_electrons_gained_in_r²SCAN": 0.05, "in_the_perfect_film_in_r²SCAN": {"C_Q_MHz": 152, "η": 0.72}, "C_Q_MHz": {"r²SCAN": 123, "LAK": 124, "HSE06": 128}, "η": {"r²SCAN": 0.15, "LAK": 0.08, "HSE06": 0.12}}], "other_atoms_within_4_Å": {"columns": "the atom (and its neighbours), its distance from the defect in Å, C_Q in MHz in the perfect film in r²SCAN, the same here in r²SCAN, LAK and HSE06, and η here in r²SCAN", "rows": ["O 102 (Ga2Zn) 2.37 4.34 -3.22 -3.03 -3.37 0.73", "Zn 63 (4 O, was 5 O) 2.60 -20.2 11.0 11.1 11.2 0.57", "O 137 (InGa2) 2.73 4.28 4.62 4.19 4.87 0.79", "O 165 (Ga2Zn, was InGa2Zn) 2.83 4.67 4.75 4.38 4.96 0.58", "O 105 (Ga2Zn) 2.88 5.00 4.89 4.53 5.09 0.81", "Ga 24 (5 O, was 4 O) 3.01 19.9 -23.8 -24.2 -24.8 0.41", "Ga 39 (5 O) 3.01 13.7 14.6 14.7 15.0 0.70", "Ga 28 (4 O) 3.12 20.5 24.7 24.9 25.6 0.36", "O 93 (Ga3) 3.22 4.10 3.68 3.44 3.84 0.91", "Ga 37 (4 O) 3.24 -19.8 -21.3 -21.3 -22.3 0.83", "O 129 (Ga2Zn) 3.30 4.02 3.97 3.73 4.12 0.95", "O 141 (InGa2Zn, was InGaZn2) 3.51 -3.64 -2.43 -2.30 -2.51 0.64", "O 103 (In2Zn2) 3.51 2.24 -1.78 -1.65 -1.89 0.86", "Ga 34 (4 O) 3.54 -6.2 -4.3 -4.3 -4.6 0.50", "O 109 (Ga3) 3.61 5.90 5.94 5.61 6.13 0.28", "Ga 33 (5 O) 3.67 -19.5 18.5 18.6 19.1 0.16", "O 123 (In3Ga, was In3) 3.69 1.96 2.21 2.01 2.35 0.42", "Zn 51 (4 O) 3.70 25.6 25.3 25.9 25.7 0.30", "O 128 (In2Zn2) 3.73 -3.46 -3.54 -3.29 -3.81 0.23", "O 89 (InGaZn2) 3.83 1.70 1.62 1.50 1.68 0.64", "O 134 (InGaZn) 3.88 -3.78 -3.88 -3.65 -4.06 0.66", "Zn 64 (5 O, was 4 O) 3.89 26.1 -22.0 -22.4 -22.6 0.93", "O 133 (InGa2Zn, was Ga2Zn) 3.90 4.46 3.77 3.64 3.90 0.58", "O 81 (In2Zn2) 3.93 -1.87 -1.51 -1.47 -1.43 0.53"]}, "run_times": ["r²SCAN ground state, with core levels and field gradients, in VASP, 2 runs (168 to 169 atoms): 532 to 1,088 s each on 16 vCPUs (AMD EPYC, Intel Xeon).", "LAK ground state, with core levels and field gradients, in VASP (169 atoms): 1,233 s on 16 vCPUs (AMD EPYC).", "HSE06 ground state, with core levels and field gradients, in VASP (169 atoms): 4,558 s on 16 vCPUs (AMD EPYC)."]}